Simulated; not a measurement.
{"formula": "Nb14RhZn", "space_group": "Cmmm", "property": "electric field gradients and quadrupole couplings", "method": {"name": "r²SCAN", "program": "dft", "known_error": "In our tests on 74 crystals, 83 quadrupole couplings of various elements lay typically 10% from the measured ones, and within 25% four times in five, though small ones can be far off."}, "notes": ["The gradients are for atoms at rest. Vzz is the tensor's principal value of largest size. A coupling is the size of eQVzz/h, for the isotope's tabulated quadrupole moment Q (Stone, IAEA, INDC(NDS)-0833, 2021). A site's number counts its element's sites in the structure's order."], "caution": "Some of these results are doubtful; see the notes after them.", "values": {"sites": {"Nb1": {"Vzz_1e21_V_per_m2": 2.15, "asymmetry": 0.43, "Vzz_axis": "along a", "isotope": "93Nb", "quadrupole_coupling_size_MHz": 16.7, "highest_NQR_line_MHz": 2.73}, "Nb2": {"Vzz_1e21_V_per_m2": -3.78, "asymmetry": 0.23, "Vzz_axis": "along c", "isotope": "93Nb", "quadrupole_coupling_size_MHz": 29.2, "highest_NQR_line_MHz": 4.85}, "Nb3": {"Vzz_1e21_V_per_m2": 2.07, "asymmetry": 0.11, "Vzz_axis": "towards a neighbouring Nb", "isotope": "93Nb", "quadrupole_coupling_size_MHz": 16.0, "highest_NQR_line_MHz": 2.66}, "Nb4": {"Vzz_1e21_V_per_m2": -3.54, "asymmetry": 0.48, "Vzz_axis": "at 55° to its shortest bond (to Nb)", "isotope": "93Nb", "quadrupole_coupling_size_MHz": 27.4, "highest_NQR_line_MHz": 4.48}, "Nb5": {"Vzz_1e21_V_per_m2": -3.52, "asymmetry": 0.41, "Vzz_axis": "along a", "isotope": "93Nb", "quadrupole_coupling_size_MHz": 27.3, "highest_NQR_line_MHz": 4.48}, "Nb6": {"Vzz_1e21_V_per_m2": -2.01, "asymmetry": 0.65, "Vzz_axis": "at 28° to its shortest bond (to Rh)", "isotope": "93Nb", "quadrupole_coupling_size_MHz": 15.6, "highest_NQR_line_MHz": 2.5}, "Rh": {"Vzz_1e21_V_per_m2": 3.51, "asymmetry": 0.93}, "Zn": {"Vzz_1e21_V_per_m2": 4.37, "asymmetry": 0.37, "isotope": "67Zn", "quadrupole_coupling_size_MHz": 12.9, "highest_NQR_line_MHz": 3.77}}}, "structure": {"cell": {"a": 6.66, "b": 9.175, "c": 9.151}, "sites": [["Nb", "2a", 0, 0, 0], ["Nb", "2b", 0.5, 0, 0], ["Nb", "4e", 0.25, 0.25, 0], ["Nb", "4f", 0.25, 0.25, 0.5], ["Nb", "8n", 0, 0.2464, 0.2572], ["Nb", "8o", 0.256, 0, 0.2559], ["Rh", "2c", 0.5, 0, 0.5], ["Zn", "2d", 0, 0, 0.5]], "relaxed_in": "r²SCAN", "starting_structure": "a calculated one from the Alexandria database"}, "ground_state": {"method": "r²SCAN", "program": "dft", "energy_above_hull_meV_per_atom": 39, "magnetic_order": "none"}, "notes_on_the_results": {"notes": ["At Nb1, a coarser mesh of k-points changes the gradient by 6%.", "At Nb6, a coarser mesh of k-points changes the gradient by 7%.", "By Löwdin's projections, Nb2's d orbitals hold 4.40 electrons, and dxy + dx²−y² − (dxz + dyz)/2 − dz² is −0.05, with z along the axis of Vzz; Nb4's d orbitals hold 4.37 electrons, and dxy + dx²−y² − (dxz + dyz)/2 − dz² is +0.04, with z along the axis of Vzz; Nb5's d orbitals hold 4.41 electrons, and dxy + dx²−y² − (dxz + dyz)/2 − dz² is −0.02, with z along the axis of Vzz. These counts move charge from anions to cations, so they compare only between sites with like neighbours, and to about 0.03 electron. A positive imbalance makes Vzz more positive, but uneven p orbitals, which aren't counted, often outweigh it.", "At Rh and Zn, a coarser mesh of k-points may change the gradient by up to a quarter, or by 0.04 × 10²¹ V/m² where it is small.", "Where the asymmetry is near 1, Vzz's sign and axis say little."]}, "run_times": {"this_property": ["r²SCAN single point with electric field gradients, 2 runs (16 atoms): 18 s (847 k-points) and 21 s (360 k-points) on 16 vCPUs.", "r²SCAN single point (16 atoms, 800 k-points): 22 s on 16 vCPUs (AMD EPYC).", "Together these used 16 vCPU-minutes."]}}